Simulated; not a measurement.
{"formula": "La2Mg4RuPd", "space_group": "Amm2", "property": "optical response and colour of a metal", "method": {"name": "r²SCAN", "program": "dft", "known_error": "In our tests on 21 metals, its reflectance near 633 nm missed the measured one by 4 percentage points in the median, but by 19 to 28 in copper, TiN and AuAl₂, and in an earlier test by 38 in VN."}, "notes": ["The spectrum is that of independent particles, without local fields or spin–orbit coupling. The free electrons' damping isn't calculated, but taken as 0.1 eV. The transitions between bands are smeared by 0.1 eV, and their lifetimes, which would smooth peaks and dips, are left out.", "A reflectance is a flat surface's at normal incidence, and the colour is that of its mirror reflection in daylight. They and ε are means over polarisations. The film is free-standing and has that mean ε, and the sunlight is AM1.5G. The sphere is far smaller than the wavelength, and a value for a range is a mean over photon energy.", "r²SCAN misplaces the f levels of La, so the transitions from or to them are unreliable.", "The lowest plasmon is taken as the first energy at which ε₁ rises through zero with an ε₂ under 2, or under 5 if that zero is sharp. The strongest peak of energy loss can lie far higher. Over 8 eV ε₁ often grazes zero, so the plasmon can be many eV wide, and another zero could have counted. Its energy hasn't been tested against measurement."], "caution": "The crystal's structure or ground state is in some doubt; see the notes after the results.", "structure": {"cell": {"a": 8.098, "b": 4.491, "c": 10.362}, "sites": [["La", "2a", 0, 0, 0], ["La", "2b", 0.5, 0, 0.1026], ["Mg", "4c", 0.1948, 0, 0.7012], ["Mg", "4c", 0.2992, 0, 0.3841], ["Ru", "2a", 0, 0, 0.2302], ["Pd", "2b", 0.5, 0, 0.8255]], "relaxed_in": "r²SCAN", "starting_structure": "a calculated one from the Open Quantum Materials Database"}, "values": {"unscreened_plasma_energy_of_free_electrons_eV": 2.89, "least_unscreened_plasma_energy_over_polarisations_eV": 2.0, "polarisation_of_plasmon_and_onset": "along b", "lowest_plasmon_eV": 10.94, "interband_onset_eV": null, "reflectance_percent": {"450 nm": 54, "550 nm": 56, "633 nm": 57, "650 nm": 57}, "permittivity_at_633_nm": {"ε1": -3.4, "ε2": 18}, "interband_ε2": {"0.5 eV": 73, "0.75 eV": 40, "1 eV": 29, "1.25 eV": 25, "1.5 eV": 21, "2 eV": 18, "3 eV": 9.4, "5 eV": 4.7}, "plasmonic_quality_−ε1/ε2_at_633_nm": 0.19, "colour_CIELAB": {"L*": 80, "a*": 1, "b*": 2, "C*": 2}, "sunlight_absorbed_by_an_opaque_piece_percent": 40, "daylight_through_a_10_nm_film_percent": 27, "width_of_hyperbolic_range_eV": 0.0, "absorption_of_a_small_sphere_in_water_um2_per_um3": {"400 to 700 nm": 21, "700 to 1350 nm": 5.9}, "mean_interband_ε2_from_800_to_2500_nm": 35}, "ground_state": {"method": "r²SCAN", "program": "dft", "energy_above_hull_meV_per_atom": 15, "magnetic_order": "none"}, "notes_on_the_results": {"notes": ["The free electrons' plasma energy is 2.89 eV (2.7 along a, 3.7 along b and 2.0 along c). The plasmon is given for light polarised along b, where the crystal conducts best. With the transitions between bands, the lowest plasmon lies at 10.94 eV, where that polarisation's ε₁ rises through zero and ε₂, with the free electrons' part, is 0.81.", "For light polarised along b, the ε₂ of the transitions between bands is already over 1 at 0.3 eV, the lowest energy that is looked at, so no onset is given. A clear window, in which it stays under 1 just above the plasmon, is looked for only where the plasmon lies under 5 eV.", "At 633 nm, by axis, ε is −2.3 + 12i along a, −10 + 16i along b and 2.6 + 26i along c. Depending on the polarisation, it reflects 50% along a, 66% along b and 56% along c, a contrast of 16 points.", "The absorption of a small sphere of it in water has no strong, clear peak between 0.5 and 5 eV, but rises to 103 μm² per μm³ by 5 eV. The sphere's plasmon needs ε₁ near −3.5 and a small ε₂.", "From 1.00 eV to 2.11 eV, ε₁ is negative for one polarisation and positive for another, and that is the widest of several such stretches. But to count as hyperbolic it has to be larger in size than ε₂ in both, and no such range is 0.05 eV wide. Within that stretch it comes nearest at 1.56 eV, where ε is −5.1 + 14i along a, −11 + 23i along b and 11 + 25i along c.", "The remaining notes are on the crystal's structure and ground state.", "The crystal's relaxation moved far from the starting structure."]}, "run_times": {"this_property": ["r²SCAN single point with independent-particle optics (8 atoms, 400 k-points, 200-point k-mesh for the optics, 137 bands, k·p interpolation between the k-points): 2.2 min on 4 vCPUs (AMD EPYC)."]}}